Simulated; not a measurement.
{"formula": "FeP2", "space_group": "Pnnm", "property": "point defect", "of": {"defect": "Se on P's site"}, "method": {"name": "HSE06 supercell at one k-point, with the atoms held where r²SCAN left them after a search in PBEsol, and corrected for its size", "program": "VASP 6.6.1, with our DFT code for the band gap and the permittivities, and pydefect 0.10.1 for the correction"}, "notes": ["Charges from +1 to −1 were calculated, in a supercell of 72 atoms whose images lie 9.9 Å apart. There, at one mean-value k-point, away from Γ, VASP relaxed eleven defect structures with PBEsol, and then, with r²SCAN, the best at each charge that the defect held. A relaxation stops, often at its first step in the second functional, once it is predicted to gain under 4 meV more in the first or 8 meV in the second, and that gain is counted. One that runs out of steps may have up to 50 meV left. The size correction (after Kumagai and Oba) uses a static permittivity of 27 to 37 by axis.", "Only the nearest neighbours are listed, so longer bonds may be left out.", "HSE06 may make the gap of a non-magnetic compound of Fe far too wide, as it does pyrite's by over 1 eV, so levels may lie nearer one edge or both than is given."], "caution": "Some of these results are doubtful; see the notes after them.", "values": {"host_band_gap_eV": 1.57}, "structure": {"cell": {"a": 4.928, "b": 5.633, "c": 2.718}, "sites": [["Fe", "2a", 0, 0, 0], ["P", "4g", 0.1713, 0.3692, 0]], "relaxed_in": "r²SCAN", "starting_structure": "a calculated one from the Materials Project"}, "ground_state": {"method": "r²SCAN", "program": "our DFT code", "energy_above_hull_meV_per_atom": 0, "magnetic_order": "none"}, "notes_on_the_results": {"notes": ["VASP then ran HSE06 on two of the defect's structures and on the perfect cell, with the atoms held. Those are the states that were stable in r²SCAN or might become so, and the hybrid hasn't tested any other charge. The valence-band top is the perfect cell's highest level, moved by r²SCAN's step from its k-point to the true top, and the gap of 1.6 eV is HSE06's by our DFT code.", "A carrier that is widely spread in r²SCAN isn't shown to be localised in the hybrid. In so small a cell its exchange with itself and the size correction then make its level too deep, so that isn't settled.", "As the Fermi level rises through the gap, the defect's charge seems to go from +1 to 0. (+1/0) isn't settled, and came out 0.66 eV above the valence-band top and 0.91 eV below the conduction-band bottom. No negative state was found to be stable in the gap.", "Counting from the valence-band top, the study from r²SCAN's energies, in the same gap, has (+1/0) not settled.", "At a charge of +1, it has 3 Fe at 2.27 to 2.30 Å and 3 P at 2.35 to 2.79 Å, where P had 3 Fe at 2.24 Å and 3 P at 2.24 to 2.72 Å. At a charge of 0, with one unpaired electron, it has 3 Fe at 2.28 to 2.31 Å and 3 P at 2.34 to 2.78 Å, where P had 3 Fe at 2.24 Å and 3 P at 2.24 to 2.72 Å.", "At a charge of 0, HSE06 leaves a force of 0.8 eV/Å, net of any in the perfect cell, on an atom, so that state might gain up to some tenths of an eV by relaxing.", "At a charge of 0 the host's own atoms have taken moments in the hybrid, which the runs without spin lack. That can make it far too stable, so these levels and energies can't be trusted. Not every starting structure settled in the search for a distortion that traps an electron at a charge of +1, so a lower state at a charge of 0 may have been missed. At a charge of −1 the extra electrons spread widely from each of the search's usual starting structures that settled in PBEsol, whose conduction band lies too low. So four distorted starting structures were relaxed again at a k-point where that band lies 0.29 eV higher. None gave a settled structure with those electrons localised in the gap. A DX centre isn't ruled out.", "The remaining notes are on the crystal's structure and ground state.", "At its size, the gap in r²SCAN is typically 20 to 40% too narrow, by our tests, and can be under half the real one."], "on_the_method": {"known_error": "Twenty donors' levels were 0.13 eV from measured ones on average, but the eight deeper than 0.1 eV were 0.3 off and the worst 1.2."}}, "run_times": {"this_property": ["Our DFT code, r²SCAN single point (6 atoms, 108 k-points): 5 s on 4 vCPUs (AMD EPYC).", "Our DFT code, HSE06 single point with band energies (6 atoms, 250 k-points, bands at 5 k-points): 66 s on 16 vCPUs (AMD EPYC).", "Our DFT code, r²SCAN single point with band energies (6 atoms, 270 k-points, bands at 4 k-points): 5 s on 4 vCPUs (AMD EPYC).", "Our DFT code, r²SCAN DFPT Γ-point phonons, permittivity and Born charges with their ground state (6 atoms, 320 k-points, further k-points of its own for the field's response): 24 s on 16 vCPUs (AMD EPYC).", "pydefect, finite-size charge corrections, 10 runs: 2 to 3 s each on 4 vCPUs, summing to 21 s.", "Its runs, timed or not, include those on the perfect crystal, and the semilocal search for the defect's structures."]}}